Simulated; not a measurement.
{"formula": "Y5MgZn6", "space_group": "Immm", "property": "relaxed structure and formation energy", "method": {"name": "r²SCAN", "program": "dft", "known_error": "On alloys and other crystals with few anions or none in our tests, it missed measured formation enthalpies by 0.05 eV per atom and volumes by 1.5% on average. Its competing phases and elements may have used any of our builds. Put on one zero, their energies agreed within 0.13 meV per atom in nine of ten, but about one magnetic run in fifty ended in another state."}, "notes": ["A learned potential took the relaxation's first steps, and DFT finished it. No distortion of lower symmetry was looked for, except any that an order of spins or orbitals brings, so the crystal may be unstable against one.", "The hull is built from a list of measured and predicted phases of these elements, in the same method. Most of those were relaxed by a learned potential and then loosely by DFT, which in a few left the potential's cell as it was.", "In our tests the cohesive energies of 22 transition metals missed by 0.4 eV per atom on average, and a compound carries its elements' errors in proportion.", "The states at the Fermi level are averaged over about 0.1 eV.", "A label such as Y1 counts that element's sites, in the structure's order.", "The formation energy is relative to hcp Y (ferromagnetic in r²SCAN, unlike the real metal; the moments lower that metal by about 40 meV per Y atom), hcp Mg and hcp Zn.", "Our list of phases has no other structure of this formula, so none was compared."], "structure": {"cell": {"a": 4.916, "b": 7.09, "c": 15.003}, "sites": [["Y", "2a", 0, 0, 0], ["Y", "4i", 0, 0, 0.3373], ["Y", "4j", 0.5, 0, 0.1701], ["Mg", "2d", 0.5, 0, 0.5], ["Zn", "4h", 0, 0.2392, 0.5], ["Zn", "8l", 0, 0.2592, 0.1603]], "relaxed_in": "r²SCAN", "before_relaxation": {"source": "a guess, made by putting other elements into a known structure and scaling its cell", "space_group": "Immm", "cell": {"a": 4.948, "b": 7.039, "c": 14.907}, "sites": [["Y", "2a", 0, 0, 0], ["Y", "4i", 0, 0, 0.3362], ["Y", "4j", 0.5, 0, 0.169], ["Mg", "2d", 0.5, 0, 0.5], ["Zn", "4h", 0, 0.2491, 0.5], ["Zn", "8l", 0, 0.2515, 0.166]]}}, "values": {"formation_energy_eV_per_atom": -0.352, "energy_above_hull_meV_per_atom": 33, "cohesive_energy_eV_per_atom": 2.95, "band_gap_eV": 0.0, "states_at_fermi_level_per_eV_per_atom": 0.58, "unenhanced_sommerfeld_coefficient_mJ_per_K2_per_mol_of_atoms": 1.36, "density_g_per_cm3": 5.47, "volume_Å3_per_atom": 21.79, "magnetic_order": "none", "dimensions_of_bonding": 3, "is_polar": false, "nearest_neighbours_Å": {"Mg–Zn": 2.95, "Y–Zn": 2.97}, "neighbours": {"Y1": "8 Zn (4 at 3.03 and 4 at 3.08 Å), 4 Y at 3.54 Å and 2 Mg at 3.54 Å", "Y2": "8 Zn (2 at 2.97, 4 at 2.99 and 2 at 3.23 Å), 2 Mg at 3.46 Å and 4 Y (2 at 3.51 and 2 at 3.55 Å)", "Y3": "8 Zn (2 at 3.06, 4 at 3.07 and 2 at 3.15 Å) and 6 Y (2 at 3.51, 2 at 3.54 and 2 at 3.55 Å)", "Mg": "8 Zn (4 at 2.95 and 4 at 2.99 Å) and 6 Y (4 at 3.46 and 2 at 3.54 Å)", "Zn1": "6 Y (2 at 2.97, 2 at 3.08 and 2 at 3.15 Å) and 2 Mg at 2.99 Å", "Zn2": "1 Mg at 2.95 Å and 7 Y at 2.99 to 3.23 Å"}, "shortest_distances_of_other_pairs_Å": {"Zn–Zn": 3.39}, "lowest_mixture_of_other_formulas": [{"formula": "YZn", "space_group": "Pm-3m", "share_of_atoms": 0.5, "formation_energy_eV_per_atom": -0.385, "structure_is_from": "the Materials Project"}, {"formula": "YZn2", "space_group": "Imma", "share_of_atoms": 0.25, "formation_energy_eV_per_atom": -0.453, "structure_is_by_analogy": true}, {"formula": "YMgZn", "space_group": "P-62m", "share_of_atoms": 0.25, "formation_energy_eV_per_atom": -0.317, "structure_is_from": "the Materials Project"}], "energy_above_that_mixture_meV_per_atom": 33}, "notes_on_the_results": {"notes": ["The relaxed crystal is itself among the listed phases, one from Alexandria.", "No lower state came from starting with parallel or opposed spins."]}, "run_times": {"relaxation_and_ground_state": ["The learned potential PET-MAD, first guess at the structure, which DFT may not use (12 atoms): 10 s on 4 vCPUs (AMD EPYC).", "r²SCAN single point, 8 runs (12 atoms): from 8 s (135 k-points, light settings) to 29 s (135 k-points, spin-polarised, light settings) on 4 vCPUs (AMD EPYC), summing to 2.4 min.", "r²SCAN single point, 4 runs (24 atoms, 64 k-points, spin-polarised, light settings): 20 to 21 s each on 16 vCPUs (AMD EPYC), summing to 82 s.", "r²SCAN relaxation (12 atoms, 144 k-points, 5 steps): 10 s on 16 vCPUs (AMD EPYC).", "r²SCAN single point with band energies (12 atoms, 200 k-points, bands at 162 k-points): 15 s on 16 vCPUs (AMD EPYC).", "Together these used 39 vCPU-minutes."]}}